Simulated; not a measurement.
{"formula": "BaMg2P2", "space_group": "P-3m1", "property": "point defect", "of": {"defect": "Ho on Ba's site"}, "method": {"name": "r²SCAN+rVV10 supercell at one k-point, searched from several starting structures in PBEsol, corrected for its size, and set against HSE06's band edges, with the 4f electrons of Ho held in the core, as many as Ho³⁺ has", "program": "VASP 6.6.1, with our DFT code for the band edges and the permittivity, and pydefect 0.10.1 for the correction", "known_error": "This sort of defect wasn't checked systematically, but donors' levels deeper than 0.1 eV were 0.4 eV from measured ones on average, and anion vacancies' 0.6 eV; any level at which the 4f shell of Ho gains or loses an electron is missing, and so is any charge that needs one; formation energies were 0.5 eV off for Schottky and Frenkel pairs, nearly all in halides, and a like calculation of neutral oxygen vacancies was 0.8 eV off."}, "notes": ["Charges from +1 to −1 were calculated, in a supercell of 50 atoms whose images lie 10.7 Å apart. There, at one mean-value k-point, away from Γ, VASP relaxed ten defect structures with PBEsol, and then, with r²SCAN+rVV10, the best at each charge that the defect held. A relaxation stops, often at its first step in the second functional, once it is predicted to gain under 4 meV more in the first or 8 meV in the second, and that gain is counted. One that runs out of steps may have up to 50 meV left. The size correction (after Kumagai and Oba) uses a static permittivity of 13.3 to 15.6 by axis.", "Only the nearest neighbours are listed, so longer bonds may be left out.", "The remaining notes are on the crystal's structure and ground state.", "The gap in r²SCAN+rVV10 is typically 20 to 30% too narrow, by our tests."], "caution": "Some of these results are doubtful; see the notes after them.", "structure": {"cell": {"a": 4.354, "c": 7.581}, "sites": [["Ba", "1a", 0, 0, 0], ["Mg", "2d", "1/3", "2/3", 0.3772], ["P", "2d", "1/3", "2/3", 0.7231]], "relaxed_in": "r²SCAN+rVV10", "starting_structure": "a calculated one from the Materials Project"}, "values": {"host_band_gap_eV": 1.79, "stable_charges": [1, 0], "transition_levels": [{"charges": "+1/0", "above_valence_band_eV": 1.76, "below_conduction_band_eV": 0.03, "kind": "shallow donor"}], "formation_energy_with_fermi_level_at_valence_band_top_eV": {"+1": -0.51, "0": 1.25}, "formation_energy_with_fermi_level_in_mid_gap_eV": 0.38, "growth_for_these_energies": {"favours_the_defect": "most", "chemical_potentials_from_elements_at_0_K_eV": {"Ho": -1.75, "Ba": -1.61}, "in_equilibrium_with": ["elemental Mg", "solid Mg₃P₂ from the Materials Project", "solid HoP from the Materials Project"]}}, "ground_state": {"method": "r²SCAN+rVV10", "program": "our DFT code", "energy_above_hull_meV_per_atom": 0, "magnetic_order": "none"}, "notes_on_the_results": {"notes": ["Aligned by the mean electrostatic potential, HSE06's valence-band top lies 0.28 eV below r²SCAN+rVV10's, and its conduction-band bottom 0.11 eV above r²SCAN+rVV10's, whose gap is 1.40 eV with the supercell's settings. Unless it is said below, a deep level stays put while those edges move, so its depth changes by that edge's shift.", "The level (+1/0) is shallow: no deeper state of its electron was found by a search that began in PBEsol, and a hydrogen-like model with a calculated band mass of 0.41 free-electron masses binds it by roughly 0.028 eV.", "At a charge of +1, it has 6 P at 3.04 to 3.19 Å and 6 Mg at 3.76 to 3.81 Å, where Ba had 6 P at 3.27 Å and 6 Mg at 3.81 Å.", "The 4f electrons of Ho are held in the core, so any band edge, level or trapping that they would bring is left out. At a charge of −1 the extra electrons spread widely from each of the search's usual starting structures that settled in PBEsol, whose conduction band lies too low. A DX centre isn't ruled out.", "With the Fermi level less than 0.51 eV above the valence-band top its energy is below zero, so it would form until it had pushed the Fermi level back."]}, "run_times": {"this_property": ["Our DFT code, r²SCAN single point, 2 runs (5 atoms): 5 s (81 k-points) and 7 s (375 k-points) on 4 vCPUs (AMD EPYC).", "Our DFT code, r²SCAN single point with band energies, 4 runs (5 atoms): from 4 s (81 k-points, bands at 12 k-points) to 7 s (81 k-points, bands at 68 k-points) on 4 vCPUs (AMD EPYC), summing to 23 s.", "Our DFT code, HSE06 single point (5 atoms, 144 k-points): 18 s on 16 vCPUs (AMD EPYC).", "Our DFT code, r²SCAN DFPT Γ-point phonons, permittivity and Born charges with their ground state (5 atoms, 144 k-points, further k-points of its own for the field's response): 20 s on 16 vCPUs (AMD EPYC).", "pydefect, finite-size charge corrections, 10 runs: 2 to 3 s each on 4 vCPUs, summing to 22 s.", "Its runs, timed or not, include those on the perfect crystal, and any on an element, but not those behind its hull of competing phases."]}}